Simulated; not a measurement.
{"material": "amorphous Ga₀.₇Nb₀.₃O₁.₈ on Si", "family": "amorphous insulators on silicon, germanium and other cubic channels", "design": {"channel": "Si", "host": "Ga", "guest": "Nb", "share": 0.3, "nitrogen": 0}, "what": "band alignment of amorphous Ga₀.₇Nb₀.₃O₁.₈ and Si(001), as the mean of 10 stacks", "method": "A stack is periodic, with two abrupt interfaces on Si(001), and has no native oxide, interlayer, hydrogen or fixed charge. The insulator has just enough extra anions to take the electrons of the faces' cut bonds. The insulator was melted and quenched between the faces by the learned potential PET-MAD, with every mass set to 25 u, under restraints that keep the channel whole, its back bonds free of anions, the anions apart and the film unpolarised. Then r²SCAN relaxed it for up to about eight steps at one k-point, with the channel's inner planes held, and lined up the two sides by the potentials at their atoms. The insulator's edges are medians over 6 cells of the glass alone, which PET-MAD quenched and r²SCAN relaxed. They are from PBE0 with 1/ε∞ of exact exchange, in one snapshot of PET-MAD's zero-point and 300 K vibrations. The channel's edges are HSE06's at r²SCAN's lattice, with the valence edge raised as spin–orbit coupling raises r²SCAN's. The code is our DFT code, but for the channel's lattice and spin–orbit shift and the glass's ε∞, which are VASP's. The optical permittivity is from r²SCAN in VASP.", "check_against_measurements": {"summary": "This method failed its check, against internal photoemission from one group on 12 channels and photoemission from seven groups on silicon. Between channels, a change in the insulator's conduction edge over the channel's valence edge was 0.68 eV off (root mean square), where 0.5 was allowed and predicting no change gives 0.70. A change of insulator was 0.69 eV off for electrons, against 0.64, and 0.87 for holes, against 0.92. Without silica, both were about twice as far off as predicting no change. Against internal photoemission, the conduction edges of insulators other than silica lay 0.5 eV too low on silicon, on average, and 0.5 eV too high on germanium. Barriers for holes were 0.7 eV too high on average, and Al₂O₃'s and HfO₂'s on silicon 0.9 to 2.3 eV too high. Nine of the alloy channels weren't compared, SiGe among them. The channel's gap, which the barrier for electrons subtracts, is unchecked, as are the density, the permittivity and the bonds.", "properties": {}}, "caveats": ["The potential feels no long-range field, and it sets where the ions near the interface end up, and so the interface's dipole. Melting eight pairs again in r²SCAN moved their mean barriers by up to 0.7 eV, and the standard errors leave that out.", "A stack has a gap if r²SCAN gives it over 0.3 eV at its one k-point. The others are averaged in, and the mean is unsound if they are the majority.", "By our own rule, a cell is partly crystallised if its cations' strongest Bragg peak is over half a perfect crystal's. Glassy ones have 0.15 to 0.4 of it, and some lie between.", "The hybrid's gaps of these glasses can miss those of real films by about 2 eV either way. Silica's is 9.9 eV against a measured 8.9 (Afanas'ev and Stesmans, 2000)."], "percent_of_stacks_with_a_gap": 30.0, "channel_gap_ev": 1.117, "values": {"electron_barrier_ev": null, "hole_barrier_ev": null, "insulator_gap_ev": 5.902, "density_g_cm3": 4.28, "optical_permittivity": 3.36}, "standard_errors_of_sampling": {"electron_barrier_ev": 0.101, "hole_barrier_ev": 0.139, "insulator_gap_ev": 0.158, "density_g_cm3": 0.109, "optical_permittivity": 0.095}, "standard_deviation_between_stacks_ev": 0.25, "with_the_glass_edges_from": {"r2scan": {"electron_barrier_ev": null, "hole_barrier_ev": null}, "hse06": {"electron_barrier_ev": null, "hole_barrier_ev": null}, "dielectric_dependent_pbe0_at_rest": {"electron_barrier_ev": null, "hole_barrier_ev": null}}, "partly_crystallised_but_counted_with_the_rest": {"stacks": "0 of 10", "cells_of_the_glass": "0 of 6"}, "definitions": "The barrier for holes is the channel's valence edge less the insulator's, and that for electrons is the insulator's conduction edge less the channel's. By our own rule, the glass's valence edge passes over one filled level for every 20 anions, which in oxides usually puts it 0.2 to 0.7 eV under the highest, and with nitrogen can put it further. Its conduction edge passes over up to as many empty levels that are spread over fewer than ten atoms.", "notes_on_the_results": {"why_null": "Most of this design's stacks have no gap, so charge can cross their interfaces and pin the line-up. The mean barriers are left null, as are those of each stack with no gap."}, "run_times": ["r²SCAN and HSE06 on the channel's crystal in our DFT code (8 atoms): 26 s on 16 vCPUs (Intel Xeon).", "melt, quench and vibrations of the glass with PET-MAD, 6 runs (112 atoms): 2,828 to 3,188 s each on 4 vCPUs (AMD EPYC).", "r²SCAN relaxation of the glass in our DFT code, 6 runs (112 atoms): 239 to 652 s each on 16 vCPUs (AMD EPYC).", "levels of the glass in our DFT code, once with HSE06 and twice with dielectric-dependent PBE0, 6 runs (112 atoms): 345 to 724 s each on 16 vCPUs (AMD EPYC, Intel Xeon).", "melt and quench of the insulator on the channel with PET-MAD, 10 runs (227 atoms): 725 to 1,385 s each on 16 vCPUs (AMD EPYC, Intel Xeon).", "r²SCAN relaxation of the stack in our DFT code, 10 runs (227 atoms): 119 to 285 s each on 16 vCPUs (AMD EPYC, Intel Xeon)."]}